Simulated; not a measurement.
{"formula": "SrGaAsO", "space_group": "P6_3mc", "property": "infrared spectrum", "method": {"name": "r²SCAN, from the harmonic vibrations at Γ and the Born charges", "program": "dft", "known_error": "In our tests of r²SCAN on 200 measured infrared and Raman lines of 41 crystals, half of the frequencies were within 1.6% and nine in ten within 7%, soft ones worst, but no intensity was compared with a measurement."}, "notes": ["By symmetry, the optical modes are 4E2, seen in Raman spectra alone; 3A1 + 3E1, seen in both Raman and infrared spectra; and 4B1, seen in neither.", "Only a few kinds of bond are examined in naming a mode's motion, so it may also stretch others.", "The lines are at their harmonic, transverse frequencies. Stability away from Γ wasn't calculated. Intensities are areas, averaged over directions and for a mole of the formula as it's written. A relative one has the largest as 100, and is null where symmetry forbids the line. Brackets give the direction of the field that is absorbed. Only the main shares of the kinetic energy are given.", "The remaining notes are on the crystal's structure and ground state.", "The gap in r²SCAN is typically 20 to 30% too narrow, by our tests."], "caution": "Some of these results are doubtful; see the notes after them.", "values": {"infrared_active_lines": 6, "strongest_line_cm-1": 324, "its_intensity_km_per_mol": 778, "total_intensity_km_per_mol": 2004, "highest_polar_longitudinal_frequency_cm-1": 644, "lines": [{"frequency_cm-1": 56, "symmetry": "E2", "relative_intensity": null, "raman_active": true, "kinetic_energy": "Ga 34%, As 31%, Sr 30%"}, {"frequency_cm-1": 84, "symmetry": "E2", "relative_intensity": null, "raman_active": true, "kinetic_energy": "Sr 60%, As 21%"}, {"frequency_cm-1": 99, "symmetry": "B1", "relative_intensity": null, "raman_active": false, "kinetic_energy": "Ga 40%, As 34%, Sr 18%"}, {"frequency_cm-1": 100, "symmetry": "E1 (⊥ c)", "relative_intensity": 2, "raman_active": true, "kinetic_energy": "Sr 55%, As 23%, Ga 19%"}, {"frequency_cm-1": 139, "symmetry": "A1 (∥ c)", "relative_intensity": 18, "raman_active": true, "kinetic_energy": "Sr 61%, As 33%"}, {"frequency_cm-1": 141, "symmetry": "B1", "relative_intensity": null, "raman_active": false, "kinetic_energy": "Sr 70%, As 29%"}, {"frequency_cm-1": 223, "symmetry": "A1 (∥ c)", "relative_intensity": 0, "raman_active": true, "kinetic_energy": "Ga 52%, As 37%", "motion": "shifts GaO groups"}, {"frequency_cm-1": 228, "symmetry": "B1", "relative_intensity": null, "raman_active": false, "kinetic_energy": "Ga 47%, As 37%"}, {"frequency_cm-1": 230, "symmetry": "E2", "relative_intensity": null, "raman_active": true, "kinetic_energy": "Ga 52%, As 47%", "motion": "stretches Ga–As"}, {"frequency_cm-1": 231, "symmetry": "E1 (⊥ c)", "relative_intensity": 53, "raman_active": true, "kinetic_energy": "Ga 53%, As 47%", "motion": "stretches Ga–As"}, {"frequency_cm-1": 324, "symmetry": "E1 (⊥ c)", "relative_intensity": 100, "raman_active": true, "kinetic_energy": "O 90%", "motion": "turns GaO groups"}, {"frequency_cm-1": 329, "symmetry": "E2", "relative_intensity": null, "raman_active": true, "kinetic_energy": "O 90%", "motion": "turns GaO groups"}, {"frequency_cm-1": 572, "symmetry": "A1 (∥ c)", "relative_intensity": 84, "raman_active": true, "kinetic_energy": "O 85%, Ga 15%", "motion": "stretches Ga–O"}, {"frequency_cm-1": 645, "symmetry": "B1", "relative_intensity": null, "raman_active": false, "kinetic_energy": "O 86%", "motion": "stretches Ga–O"}]}, "structure": {"cell": {"a": 4.024, "c": 11.828}, "sites": [["Sr", "2b", "1/3", "2/3", 0], ["Ga", "2a", 0, 0, 0.2206], ["As", "2b", "1/3", "2/3", 0.2951], ["O", "2a", 0, 0, 0.0636]], "relaxed_in": "r²SCAN", "starting_structure": "a calculated one from the Alexandria database"}, "ground_state": {"method": "r²SCAN", "program": "dft", "energy_above_hull_meV_per_atom": 0, "magnetic_order": "none"}, "notes_on_the_results": {"notes": ["The second strongest line, at 572 cm⁻¹, is 84% as strong as the strongest, so a small error could make them change places.", "The Born charges, as means over directions and each element's atoms, are 2.55 for Sr, 2.47 for Ga, −2.41 for As and −2.60 for O. A line's dipole needn't follow from the mean Born charges, since their principal values run from 1.76 to 2.82 for Ga and from −2.93 to −1.39 for As."]}, "run_times": {"this_property": ["r²SCAN DFPT Γ-point phonons, permittivity and Born charges with their ground state (8 atoms, 147 k-points, 845-point k-mesh for the density and further k-points of its own for the field's response): 85 s on 16 vCPUs (AMD EPYC)."]}}